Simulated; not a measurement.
{"formula": "RbSrPO4", "space_group": "Pnma", "property": "infrared spectrum", "method": {"name": "r²SCAN, from the harmonic vibrations at Γ and the Born charges", "program": "dft", "known_error": "In our tests of r²SCAN on 200 measured infrared and Raman lines of 41 crystals, half of the frequencies were within 1.6% and nine in ten within 7%, soft ones worst, but no intensity was compared with a measurement."}, "notes": ["By symmetry, the optical modes are 13Ag + 8B1g + 13B2g + 8B3g, seen in Raman spectra alone; 12B1u + 7B2u + 12B3u, seen in infrared spectra alone; and 8Au, seen in neither.", "Only a few kinds of bond are examined in naming a mode's motion, so it may also stretch others.", "The lines are at their harmonic, transverse frequencies, and a negative one is imaginary. Stability away from Γ wasn't calculated. Intensities are areas, averaged over directions and for a mole of the formula as it's written. A relative one has the largest as 100, and is null where symmetry forbids the line. Brackets give the direction of the field that is absorbed. Only the main shares of the kinetic energy are given.", "The remaining notes are on the crystal's structure and ground state.", "The gap in r²SCAN is typically 20 to 30% too narrow, by our tests."], "caution": "Some of these results are doubtful; see the notes after them.", "values": {"infrared_active_lines": 31, "strongest_line_cm-1": null, "as_calculated_for_the_unstable_structure": {"strongest_line_cm-1": 994, "its_intensity_km_per_mol": 889, "total_intensity_km_per_mol": 3683, "highest_polar_longitudinal_frequency_cm-1": 1092, "lines": [{"frequency_cm-1": -53, "symmetry": "Au", "relative_intensity": null, "raman_active": false, "kinetic_energy": "O 68%, Sr 22%"}, {"frequency_cm-1": 49, "symmetry": "B2u (∥ b)", "relative_intensity": 13, "raman_active": false, "kinetic_energy": "O 67%, Sr 28%"}, {"frequency_cm-1": 65, "symmetry": "B3g", "relative_intensity": null, "raman_active": true, "kinetic_energy": "Sr 83%"}, {"frequency_cm-1": 66, "symmetry": "B1g", "relative_intensity": null, "raman_active": true, "kinetic_energy": "Sr 82%"}, {"frequency_cm-1": 67, "symmetry": "Ag", "relative_intensity": null, "raman_active": true, "kinetic_energy": "Rb 37%, Sr 34%, O 22%"}, {"frequency_cm-1": 74, "symmetry": "B1u (∥ c)", "relative_intensity": 0, "raman_active": false, "kinetic_energy": "Rb 62%, O 20%"}, {"frequency_cm-1": 94, "symmetry": "Au", "relative_intensity": null, "raman_active": false, "kinetic_energy": "Sr 43%, Rb 40%"}, {"frequency_cm-1": 97, "symmetry": "Ag", "relative_intensity": null, "raman_active": true, "kinetic_energy": "Rb 72%, Sr 18%"}, {"frequency_cm-1": 99, "symmetry": "B3g", "relative_intensity": null, "raman_active": true, "kinetic_energy": "Rb 71%, O 18%"}, {"frequency_cm-1": 100, "symmetry": "B3u (∥ a)", "relative_intensity": 0, "raman_active": false, "kinetic_energy": "Sr 72%, Rb 19%"}, {"frequency_cm-1": 106, "symmetry": "B1g", "relative_intensity": null, "raman_active": true, "kinetic_energy": "Rb 69%, O 18%"}, {"frequency_cm-1": 106, "symmetry": "Ag", "relative_intensity": null, "raman_active": true, "kinetic_energy": "Sr 65%"}, {"frequency_cm-1": 107, "symmetry": "B2g", "relative_intensity": null, "raman_active": true, "kinetic_energy": "Rb 88%"}, {"frequency_cm-1": 109, "symmetry": "B2g", "relative_intensity": null, "raman_active": true, "kinetic_energy": "Rb 87%"}, {"frequency_cm-1": 110, "symmetry": "Au", "relative_intensity": null, "raman_active": false, "kinetic_energy": "Rb 41%, Sr 34%, O 24%"}, {"frequency_cm-1": 116, "symmetry": "B3u (∥ a)", "relative_intensity": 0, "raman_active": false, "kinetic_energy": "Rb 56%, Sr 42%"}, {"frequency_cm-1": 116, "symmetry": "Ag", "relative_intensity": null, "raman_active": true, "kinetic_energy": "Sr 52%, Rb 43%"}, {"frequency_cm-1": 123, "symmetry": "B1u (∥ c)", "relative_intensity": 0, "raman_active": false, "kinetic_energy": "Rb 59%, Sr 25%"}, {"frequency_cm-1": 124, "symmetry": "B3u (∥ a)", "relative_intensity": 0, "raman_active": false, "kinetic_energy": "Rb 74%, Sr 20%"}, {"frequency_cm-1": 133, "symmetry": "B2u (∥ b)", "relative_intensity": 0, "raman_active": false, "kinetic_energy": "Rb 57%, Sr 28%"}, {"frequency_cm-1": 145, "symmetry": "B2g", "relative_intensity": null, "raman_active": true, "kinetic_energy": "Sr 78%, O 16%"}, {"frequency_cm-1": 149, "symmetry": "B1u (∥ c)", "relative_intensity": 17, "raman_active": false, "kinetic_energy": "O 61%, Sr 31%"}, {"frequency_cm-1": 157, "symmetry": "B2g", "relative_intensity": null, "raman_active": true, "kinetic_energy": "Sr 42%, O 40%"}, {"frequency_cm-1": 162, "symmetry": "B1g", "relative_intensity": null, "raman_active": true, "kinetic_energy": "O 73%, P 18%", "motion": "shifts PO₄ groups"}, {"frequency_cm-1": 167, "symmetry": "B3g", "relative_intensity": null, "raman_active": true, "kinetic_energy": "O 80%", "motion": "turns PO₄ groups"}, {"frequency_cm-1": 167, "symmetry": "B1u (∥ c)", "relative_intensity": 0, "raman_active": false, "kinetic_energy": "Rb 36%, O 32%, Sr 20%"}, {"frequency_cm-1": 170, "symmetry": "B2g", "relative_intensity": null, "raman_active": true, "kinetic_energy": "O 50%, Sr 37%"}, {"frequency_cm-1": 174, "symmetry": "Ag", "relative_intensity": null, "raman_active": true, "kinetic_energy": "O 50%, Rb 23%, P 20%", "motion": "shifts PO₄ groups"}, {"frequency_cm-1": 177, "symmetry": "B3u (∥ a)", "relative_intensity": 27, "raman_active": false, "kinetic_energy": "O 45%, P 20%, Sr 19%", "motion": "shifts PO₄ groups"}, {"frequency_cm-1": 179, "symmetry": "Ag", "relative_intensity": null, "raman_active": true, "kinetic_energy": "O 75%"}, {"frequency_cm-1": 179, "symmetry": "Au", "relative_intensity": null, "raman_active": false, "kinetic_energy": "O 74%"}, {"frequency_cm-1": 181, "symmetry": "B3g", "relative_intensity": null, "raman_active": true, "kinetic_energy": "O 61%, Rb 21%, P 17%", "motion": "shifts PO₄ groups"}, {"frequency_cm-1": 181, "symmetry": "B1u (∥ c)", "relative_intensity": 6, "raman_active": false, "kinetic_energy": "Sr 56%, O 30%"}, {"frequency_cm-1": 185, "symmetry": "B3u (∥ a)", "relative_intensity": 0, "raman_active": false, "kinetic_energy": "O 81%", "motion": "turns PO₄ groups"}, {"frequency_cm-1": 186, "symmetry": "B2u (∥ b)", "relative_intensity": 16, "raman_active": false, "kinetic_energy": "O 73%"}, {"frequency_cm-1": 193, "symmetry": "B1g", "relative_intensity": null, "raman_active": true, "kinetic_energy": "O 76%", "motion": "turns PO₄ groups"}, {"frequency_cm-1": 194, "symmetry": "Ag", "relative_intensity": null, "raman_active": true, "kinetic_energy": "O 66%"}, {"frequency_cm-1": 200, "symmetry": "B2g", "relative_intensity": null, "raman_active": true, "kinetic_energy": "O 50%, P 27%, Sr 19%", "motion": "shifts PO₄ groups"}, {"frequency_cm-1": 208, "symmetry": "B3g", "relative_intensity": null, "raman_active": true, "kinetic_energy": "O 95%", "motion": "turns PO₄ groups"}, {"frequency_cm-1": 209, "symmetry": "B1u (∥ c)", "relative_intensity": 9, "raman_active": false, "kinetic_energy": "O 59%, Sr 29%"}, {"frequency_cm-1": 212, "symmetry": "B2u (∥ b)", "relative_intensity": 2, "raman_active": false, "kinetic_energy": "O 95%", "motion": "turns PO₄ groups"}, {"frequency_cm-1": 222, "symmetry": "B2g", "relative_intensity": null, "raman_active": true, "kinetic_energy": "O 71%, P 19%", "motion": "shifts PO₄ groups"}, {"frequency_cm-1": 233, "symmetry": "B1g", "relative_intensity": null, "raman_active": true, "kinetic_energy": "O 92%", "motion": "turns PO₄ groups"}, {"frequency_cm-1": 234, "symmetry": "B3u (∥ a)", "relative_intensity": 0, "raman_active": false, "kinetic_energy": "O 67%, P 27%", "motion": "shifts PO₄ groups"}, {"frequency_cm-1": 238, "symmetry": "Au", "relative_intensity": null, "raman_active": false, "kinetic_energy": "O 93%", "motion": "turns PO₄ groups"}, {"frequency_cm-1": 405, "symmetry": "Au", "relative_intensity": null, "raman_active": false, "kinetic_energy": "O 99%", "motion": "bends PO₄ groups"}, {"frequency_cm-1": 407, "symmetry": "B2u (∥ b)", "relative_intensity": 0, "raman_active": false, "kinetic_energy": "O 99%", "motion": "bends PO₄ groups"}, {"frequency_cm-1": 412, "symmetry": "Ag", "relative_intensity": null, "raman_active": true, "kinetic_energy": "O 100%", "motion": "bends PO₄ groups"}, {"frequency_cm-1": 414, "symmetry": "B1g", "relative_intensity": null, "raman_active": true, "kinetic_energy": "O 100%", "motion": "bends PO₄ groups"}, {"frequency_cm-1": 417, "symmetry": "B3g", "relative_intensity": null, "raman_active": true, "kinetic_energy": "O 100%", "motion": "bends PO₄ groups"}, {"frequency_cm-1": 421, "symmetry": "B3u (∥ a)", "relative_intensity": 0, "raman_active": false, "kinetic_energy": "O 100%", "motion": "bends PO₄ groups"}, {"frequency_cm-1": 427, "symmetry": "B2g", "relative_intensity": null, "raman_active": true, "kinetic_energy": "O 99%", "motion": "bends PO₄ groups"}, {"frequency_cm-1": 437, "symmetry": "B1u (∥ c)", "relative_intensity": 0, "raman_active": false, "kinetic_energy": "O 99%", "motion": "bends PO₄ groups"}, {"frequency_cm-1": 551, "symmetry": "Au", "relative_intensity": null, "raman_active": false, "kinetic_energy": "O 75%, P 25%", "motion": "bends PO₄ groups"}, {"frequency_cm-1": 553, "symmetry": "B2u (∥ b)", "relative_intensity": 12, "raman_active": false, "kinetic_energy": "O 74%, P 26%", "motion": "bends PO₄ groups"}, {"frequency_cm-1": 556, "symmetry": "B1u (∥ c)", "relative_intensity": 12, "raman_active": false, "kinetic_energy": "O 74%, P 26%", "motion": "bends PO₄ groups"}, {"frequency_cm-1": 557, "symmetry": "Ag", "relative_intensity": null, "raman_active": true, "kinetic_energy": "O 77%, P 23%", "motion": "bends PO₄ groups"}, {"frequency_cm-1": 557, "symmetry": "B3u (∥ a)", "relative_intensity": 15, "raman_active": false, "kinetic_energy": "O 76%, P 24%", "motion": "bends PO₄ groups"}, {"frequency_cm-1": 560, "symmetry": "B3g", "relative_intensity": null, "raman_active": true, "kinetic_energy": "O 76%, P 24%", "motion": "bends PO₄ groups"}, {"frequency_cm-1": 561, "symmetry": "B1g", "relative_intensity": null, "raman_active": true, "kinetic_energy": "O 77%, P 23%", "motion": "bends PO₄ groups"}, {"frequency_cm-1": 564, "symmetry": "B2g", "relative_intensity": null, "raman_active": true, "kinetic_energy": "O 78%, P 21%", "motion": "bends PO₄ groups"}, {"frequency_cm-1": 566, "symmetry": "B1u (∥ c)", "relative_intensity": 1, "raman_active": false, "kinetic_energy": "O 77%, P 23%", "motion": "bends PO₄ groups"}, {"frequency_cm-1": 571, "symmetry": "B3u (∥ a)", "relative_intensity": 2, "raman_active": false, "kinetic_energy": "O 80%, P 20%", "motion": "bends PO₄ groups"}, {"frequency_cm-1": 574, "symmetry": "Ag", "relative_intensity": null, "raman_active": true, "kinetic_energy": "O 78%, P 22%", "motion": "bends PO₄ groups"}, {"frequency_cm-1": 582, "symmetry": "B2g", "relative_intensity": null, "raman_active": true, "kinetic_energy": "O 82%, P 18%", "motion": "bends PO₄ groups"}, {"frequency_cm-1": 919, "symmetry": "B3u (∥ a)", "relative_intensity": 4, "raman_active": false, "kinetic_energy": "O 98%", "motion": "stretches P–O symmetrically"}, {"frequency_cm-1": 922, "symmetry": "B1u (∥ c)", "relative_intensity": 0, "raman_active": false, "kinetic_energy": "O 98%", "motion": "stretches P–O symmetrically"}, {"frequency_cm-1": 923, "symmetry": "B2g", "relative_intensity": null, "raman_active": true, "kinetic_energy": "O 99%", "motion": "stretches P–O symmetrically"}, {"frequency_cm-1": 924, "symmetry": "Ag", "relative_intensity": null, "raman_active": true, "kinetic_energy": "O 99%", "motion": "stretches P–O symmetrically"}, {"frequency_cm-1": 984, "symmetry": "Ag", "relative_intensity": null, "raman_active": true, "kinetic_energy": "O 55%, P 45%", "motion": "stretches P–O antisymmetrically"}, {"frequency_cm-1": 991, "symmetry": "B1u (∥ c)", "relative_intensity": 92, "raman_active": false, "kinetic_energy": "O 55%, P 45%", "motion": "stretches P–O antisymmetrically"}, {"frequency_cm-1": 994, "symmetry": "B2u (∥ b)", "relative_intensity": 100, "raman_active": false, "kinetic_energy": "O 55%, P 45%", "motion": "stretches P–O antisymmetrically"}, {"frequency_cm-1": 994, "symmetry": "Au", "relative_intensity": null, "raman_active": false, "kinetic_energy": "O 55%, P 45%", "motion": "stretches P–O antisymmetrically"}, {"frequency_cm-1": 994, "symmetry": "B1g", "relative_intensity": null, "raman_active": true, "kinetic_energy": "O 55%, P 45%", "motion": "stretches P–O antisymmetrically"}, {"frequency_cm-1": 994, "symmetry": "B3g", "relative_intensity": null, "raman_active": true, "kinetic_energy": "O 55%, P 45%", "motion": "stretches P–O antisymmetrically"}, {"frequency_cm-1": 1009, "symmetry": "B2g", "relative_intensity": null, "raman_active": true, "kinetic_energy": "O 56%, P 44%", "motion": "stretches P–O antisymmetrically"}, {"frequency_cm-1": 1025, "symmetry": "B3u (∥ a)", "relative_intensity": 81, "raman_active": false, "kinetic_energy": "O 58%, P 42%", "motion": "stretches P–O antisymmetrically"}, {"frequency_cm-1": 1044, "symmetry": "Ag", "relative_intensity": null, "raman_active": true, "kinetic_energy": "O 55%, P 44%", "motion": "stretches P–O antisymmetrically"}, {"frequency_cm-1": 1044, "symmetry": "B1u (∥ c)", "relative_intensity": 2, "raman_active": false, "kinetic_energy": "O 57%, P 43%", "motion": "stretches P–O antisymmetrically"}, {"frequency_cm-1": 1064, "symmetry": "B2g", "relative_intensity": null, "raman_active": true, "kinetic_energy": "O 55%, P 45%", "motion": "stretches P–O antisymmetrically"}, {"frequency_cm-1": 1066, "symmetry": "B3u (∥ a)", "relative_intensity": 0, "raman_active": false, "kinetic_energy": "O 56%, P 44%", "motion": "stretches P–O antisymmetrically"}]}}, "structure": {"cell": {"a": 7.519, "b": 5.612, "c": 9.753}, "sites": [["Rb", "4c", 0.1499, 0.25, 0.0862], ["Sr", "4c", -0.0002, 0.25, 0.6947], ["P", "4c", 0.2233, 0.25, 0.4164], ["O", "4c", 0.0187, 0.25, 0.4238], ["O", "4c", 0.2989, 0.25, 0.5647], ["O", "8d", 0.2139, 0.5232, 0.8397]], "relaxed_in": "r²SCAN", "starting_structure": "a calculated one from the Materials Cloud three-dimensional crystals database, as copied in the data set Massive Atomic Diversity"}, "ground_state": {"method": "r²SCAN", "program": "dft", "energy_above_hull_meV_per_atom": 0, "magnetic_order": "none"}, "notes_on_the_results": {"notes": ["The second strongest line, at 991 cm⁻¹, is 92% as strong as the strongest, so a small error could make them change places. No line or strength counts as a value, since the structure is unstable.", "The Born charges, as means over directions and each element's atoms, are 1.24 for Rb, 2.57 for Sr, 3.20 for P and −1.75 for O. A line's dipole needn't follow from the mean Born charges, since their principal values run from −2.57 to −1.32 for O.", "An imaginary frequency means that in r²SCAN the crystal would distort along that vibration. Moving the atoms along the vibration at 53i cm⁻¹ would lower the space group to P2_12_12_1.", "The remaining notes are on the crystal's structure and ground state.", "Learned potentials relaxed some other structures of this formula and put them higher, and DFT didn't calculate them, so one may still be lower."]}, "run_times": {"this_property": ["r²SCAN DFPT Γ-point phonons, permittivity and Born charges with their ground state (28 atoms, 24 k-points, further k-points of its own for the field's response): 54 s on 16 vCPUs (AMD EPYC)."]}}